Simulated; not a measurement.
{"formula": "Ce(SO4)2·4H2O", "space_group": "Fddd", "property": "lattice thermal conductivity", "of": {"temperature_K": 600}, "method": {"name": "the phonons' Boltzmann equation with three-phonon, four-phonon and isotope scattering, and wave-like tunnelling between branches, on forces from r²SCAN+rVV10", "program": "The DFT code, phono3py 4.13 and FourPhonon 1.3, with our own scripts for the force constants", "known_error": "In our tests near 300 K, some in PBEsol, crystals that were too anharmonic for this method or had imaginary modes came out at 0.3 to 4 times the measured value."}, "notes": ["The crystal is taken as perfectly ordered, and any mixing of its elements on one kind of site, as in a solid solution, would usually lower the conductivity, and greatly if their masses differ widely.", "An element's sites are numbered in the order in which the structure lists them.", "Wavevectors q are in the reciprocal axes of the conventional cell.", "The remaining notes are on the crystal's structure and ground state.", "The gap in r²SCAN+rVV10 is typically 20 to 30% too narrow, by our tests."], "caution": "Some of these results are doubtful; see the notes after them.", "structure": {"origin_choice": 2, "cell": {"a": 5.504, "b": 12.199, "c": 26.688}, "sites": [["Ce", "8a", 0.125, 0.125, 0.125], ["H", "32h", 0.0535, 0.0042, 0.3045], ["H", "32h", 0.1228, 0.3485, 0.9781], ["S", "16g", 0.125, 0.125, 0.4319], ["O", "32h", 0.0931, 0.3589, 0.7128], ["O", "32h", 0.0999, 0.0274, 0.8511], ["O", "32h", 0.1064, 0.3151, 0.3053]], "relaxed_in": "r²SCAN+rVV10", "starting_structure": "a calculated one from the Materials Project"}, "values": {"conductivity_W_per_m_K": null}, "ground_state": {"method": "r²SCAN+rVV10", "program": "dft", "energy_above_hull_meV_per_atom": 0, "magnetic_order": "none"}, "notes_on_the_results": {"notes": ["The conductivity isn't settled, since at 600 K the calculated widths of its phonons are on average 51.2% of their frequencies, counting none as over 100%, and we trust this perturbation theory only up to 8%. Without four-phonon scattering, whose calculated rates are unsure once they are so high, the mean width would be 9.3%. The fitted force constants give no imaginary phonon.", "Much of the heat would pass by tunnelling between modes, which this method overestimates in a crystal of weakly bound layers, chains or molecules. The solution itself came to 2.05 W/(m K), as a mean over directions. That and the figures below may be far off, and count as no values. In our tests, crystals that were too anharmonic mostly came out at 0.4 to 0.9 times their measured conductivities, but CuI at 4 times. The force constants were fitted to the forces in 36 randomly displaced supercells, with Born charges found by perturbation theory with r²SCAN.", "By direction, the solution came to 1.52 W/(m K) along a, 2.47 along b and 2.18 along c. The lowest isn't settled, since much of it is tunnelling between modes, which this method overestimates across weakly bound layers or chains.", "The heat capacity is 3.15 MJ/(m³ K). In displacements as large as classical thermal motion's, the cubic forces are 23% of the harmonic ones. The strongest bonds set that figure, which says little of a loosely held atom. Over all the modes, most of which carry little heat, the phonons' widths are on average 51.2% of their frequencies, and would be 9.3% without four-phonon scattering. Four-phonon collisions make 65% of the scattering of those that carry the heat.", "Half of the heat is carried by phonons below 67 cm⁻¹, and nine tenths below 411, in a spectrum that reaches 3467 and whose widest gap runs from 1667 to 3257. Half is carried by free paths of over 0.50 nm, in modes that hold 0.98% of the heat capacity. Half is carried by phonons that are faster than 2.1 km/s, and half by those that live longer than 0.22 ps. These medians follow whichever modes still carry the heat, so more scattering can raise them.", "By frequency, in steps of 200 cm⁻¹ from zero, the shares of the heat are 80, 9, 3, 1, 0 and 7%. By branch, counted from the lowest at each wavevector, the first 6 carry 13, 12, 7, 14, 9 and 2%, and the other 132 together 43%.", "These are the 8 modes with the largest shares of the heat on this mesh of 180 wavevectors, each with its number of equivalent wavevectors, its frequency, speed and lifetime, and their joint share: branch 4 at q = (0, 0, 1/3), ×2, 25 cm⁻¹, 5.9 km/s, 2.9 ps, 5.6%; branch 1 at q = (1/5, 0, 1/3), ×4, 28 cm⁻¹, 2.7 km/s, 1.6 ps, 4.5%; branch 2 at q = (0, 1/3, 1/3), ×4, 29 cm⁻¹, 2.9 km/s, 1.4 ps, 3.3%; branch 5 at q = (1/5, 0, 1/3), ×4, 50 cm⁻¹, 3.1 km/s, 0.76 ps, 3.0%; branch 1 at q = (1/5, 0, 0), ×2, 22 cm⁻¹, 2.1 km/s, 2.6 ps, 2.9%; branch 4 at q = (0, 1/3, 1/3), ×4, 68 cm⁻¹, 6.2 km/s, 0.18 ps, 2.1%; branch 5 at q = (0, 0, 2/3), ×2, 49 cm⁻¹, 5.7 km/s, 0.94 ps, 2.1%; branch 2 at q = (0, 1/3, 0), ×2, 26 cm⁻¹, 2.5 km/s, 1.6 ps, 1.7%. The modes nearest Γ also stand for the longer waves that the mesh misses, so their shares, and those of the lowest frequencies, depend on the mesh. The four-phonon rates are sampled at random, so the lifetime and share of a mode that is scattered mostly that way can be far off.", "It would be 17% higher without four-phonon scattering, the same with one isotope of each element, and the same by relaxation times. Tunnelling between modes gives 95% of it, or 1.9 W/(m K), which is left out of the shares of the heat above. In grains of 100 nm, whose walls scatter every phonon, it is 2.05 W/(m K), or 100% as much. That includes 1.9 W/(m K) of tunnelling, which was calculated again with the walls' scattering added to the modes' widths. Of the heat in those grains, tunnelling aside, half is carried below 68 cm⁻¹ and nine tenths below 414, and the lowest three branches carry 32%. Tunnelling isn't calculated again for the mean values without four-phonon scattering and with one isotope of each element, but is held at 1.9 W/(m K).", "By the fitted force constants, the lowest optical mode at Γ is 21 cm⁻¹, moving the atoms mostly along a, with 49% of its kinetic energy on O (20% on O3 and 15% on O1), 36% on Ce and 14% on S; and the lowest mode of the waves that double the cell, at the zone-boundary point q = (0, 0, 1), is 13 cm⁻¹, moving the atoms mostly along a, with 50% of its kinetic energy on O (19% on O3 and 16% on O1), 33% on Ce and 15% on S. Under 40 cm⁻¹ the fit can be off by tens of cm⁻¹, and can hide a weak instability. A mode can be low because its atoms are heavy, so these shares needn't show which atom is held most loosely.", "At 600 K its phonons are strongly damped. Heat then also shifts their frequencies, which is left out, and can change the value by a third or more. The widths and the four-phonon share may be too high, and the conductivity too low, since the crystal has stiff bonds, with phonons up to 3467 cm⁻¹, and where such bonds swing, as in a molecular ion, this method can overstate four-phonon scattering. Hydrogen's zero-point motion is large, and its effect on the force constants is left out. In our test, r²SCAN gave LiH 1.5 times its measured conductivity, and NaH 3 times a pressed pellet's.", "In its harmonic spectrum, by frozen waves, a mode at Γ or on the zone's boundary is too soft, beside the calculation's noise, to be sure of its frequency or that it's real."]}, "run_times": {"this_property": ["Drawing of randomly displaced supercells: 3 s on 4 vCPUs (AMD EPYC).", "r²SCAN+rVV10 single point, 40 runs: from 13 s (230 atoms, 2 k-points) to 62 s (230 atoms, 8 k-points) on 16 vCPUs (AMD EPYC), summing to 18 min.", "r²SCAN DFPT permittivity and Born charges with their ground state (46 atoms, 81 k-points, 160-point k-mesh for the field's response in a reduced basis): 11 min on 16 vCPUs (AMD EPYC).", "phono3py and FourPhonon, phonon Boltzmann transport with three-phonon scattering and randomly sampled four-phonon processes, after a fit of force constants to given forces (46 atoms, 180 three-phonon q-points): 19 min on 16 vCPUs (AMD EPYC).", "Together these used 13 vCPU-hours."]}}